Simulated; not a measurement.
{"formula": "Mg16Al12Sn", "space_group": "Cm", "property": "plasma frequency and Fermi velocity", "method": {"name": "r²SCAN", "program": "The DFT code and BoltzTraP2 26.3.1", "known_error": "In our tests on 28 metals, its plasma frequencies missed the measured ones by 13% in the median and were mostly too high, most of all in the magnets Fe and FeSn, at 1.7 and 2.6 times the measured."}, "notes": ["BoltzTraP2 interpolated the bands from 5711 irreducible k-points. The sums over the Fermi surface are at 300 K, without spin–orbit coupling. The plasma frequency is Drude's, unscreened. All electrons are taken to have one mean free path λ, which isn't calculated. Correlations that make electrons heavier are left out."], "caution": "The crystal's structure or ground state is in some doubt; see the notes after the results.", "values": {"plasma_frequency_eV": 3.81, "rms_fermi_velocity_1e5_m_per_s": 5.63, "resistivity_times_mean_free_path_1e-16_ohm_m2": 21.4, "lowest_plasma_frequency_eV": 3.71, "highest_plasma_frequency_eV": 3.91, "resistivity_times_mean_free_path_along_best_axis_1e-16_ohm_m2": 19.9, "resistivity_times_mean_free_path_along_worst_axis_1e-16_ohm_m2": 23.0}, "structure": {"cell": {"a": 10.486, "b": 14.643, "c": 9.073, "beta": 124.18}, "sites": [["Mg", "2a", 0, 0, 0], ["Mg", "2a", 0.0013, 0, 0.3434], ["Mg", "2a", 0.3137, 0, 0.0546], ["Mg", "2a", 0.3427, 0, 0.675], ["Mg", "4b", 0.0174, 0.3062, 0.6622], ["Mg", "4b", 0.0399, 0.3606, 0.3442], ["Mg", "4b", 0.201, 0.2014, 0.0262], ["Mg", "4b", 0.3306, 0.3235, 0.3533], ["Mg", "4b", 0.3484, 0.34, 0.7439], ["Mg", "4b", 0.4451, 0.1551, 0.9455], ["Al", "2a", 0.6364, 0, 0.1726], ["Al", "2a", 0.826, 0, 0.5266], ["Al", "4b", 0.0967, 0.0938, 0.7115], ["Al", "4b", 0.1841, 0.1855, 0.5263], ["Al", "4b", 0.2317, 0.4054, 0.9927], ["Al", "4b", 0.2684, 0.0921, 0.3335], ["Al", "4b", 0.497, 0.3149, 0.1568], ["Sn", "2a", 0.628, 0, 0.6537]], "relaxed_in": "r²SCAN", "starting_structure": "a calculated one from the Alexandria database"}, "ground_state": {"method": "r²SCAN", "program": "dft", "energy_above_hull_meV_per_atom": 32, "magnetic_order": "none"}, "notes_on_the_results": {"notes": ["The plasma frequency is 3.91 eV at 8° from c, 3.82 at 8° from the normal to the bc plane and 3.71 along b, with a root mean square of 3.81. On their own k-mesh, these sums have 0.35 states per eV and atom at the Fermi level.", "The resistivity times λ is 19.9 × 10⁻¹⁶ Ω m² at 10° from [101], 21.5 along [10−1] and 23.0 along b, with a harmonic mean of 21.4.", "The remaining notes are on the crystal's structure and ground state.", "Learned potentials relaxed some other structures of this formula and put them higher, and DFT didn't calculate them, so one may still be lower."]}, "run_times": {"this_property": ["r²SCAN single point with band energies, 16 runs (29 atoms, 90 k-points): from 26 s (bands at 39 k-points) to 5.1 min (bands at 1,056 k-points) on 16 vCPUs, summing to 49 min.", "BoltzTraP2, band interpolation and Boltzmann transport, 5 runs (29 atoms): from 5 s (10 bands, 39 irreducible k-points) to 25 s (11 bands, 2,112 irreducible k-points) on 4 vCPUs (AMD EPYC), summing to 47 s.", "BoltzTraP2, band interpolation and Boltzmann transport (29 atoms, 11 bands, 5,711 irreducible k-points): 82 s on 32 vCPUs (AMD EPYC).", "Together these used 14 vCPU-hours."]}}